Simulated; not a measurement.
{"series": "Loss of OH2 from Al(OH2)Z3 as a neutral molecule, in the gas", "what_changes": "the ligand Z, which stays", "about": "These values are gathered from the members' own records, and the series may have further members that aren't given here. A pair of members is compared in the methods that have both. The methods disagree on it if two put it in opposite orders, each by more than any stated margin, and it's otherwise too close to tell if one is within that margin. Signs are counted likewise. A percentage is null where the mean size is within the margin. Agreement between methods doesn't show that they're right.", "quantities": [{"quantity": "the reaction's enthalpy at 298 K, in kJ/mol", "methods_and_checks": ["Single points, in Gaussian bases, on PBE0-D3(BJ) structures, with shared vibrational and spin–orbit terms. CCSD(T) is in a triple-zeta basis, with MP2's correction to quadruple zeta. A member may never have been made. The check that follows covers only the members that are marked as within it. On 25 measured binding enthalpies of neutral ligands (mostly CO on transition metals, and amines and ethers on group 13), ωB97M-V is off by a mean of 13 kJ/mol (12%), and misses the marks that were set beforehand."], "members": [{"member": "AlH3(OH2) (Z = H)", "note": "It's within the check.", "ωB97M-V": 76.9, "PBE0-D3(BJ)": 78.0, "r²SCAN-D4": 82.2, "ωB97M(2)": 75.4, "CCSD(T)": 75.7}, {"member": "AlMe3(OH2) (Z = Me)", "note": "It's within the check.", "ωB97M-V": 65.3, "PBE0-D3(BJ)": 64.0, "r²SCAN-D4": 68.5, "ωB97M(2)": 63.9, "CCSD(T)": 65.3}, {"member": "AlF3(OH2) (Z = F)", "note": "It's within the check.", "ωB97M-V": 123.2, "PBE0-D3(BJ)": 122.5, "r²SCAN-D4": 127.4, "ωB97M(2)": 121.2, "CCSD(T)": 121.7}, {"member": "AlCl3(OH2) (Z = Cl)", "note": "It's within the check.", "ωB97M-V": 110.9, "PBE0-D3(BJ)": 110.1, "r²SCAN-D4": 112.9, "ωB97M(2)": 109.1, "CCSD(T)": 108.4}, {"member": "AlBr3(OH2) (Z = Br)", "note": "It's within the check.", "ωB97M-V": 106.4, "PBE0-D3(BJ)": 104.6, "r²SCAN-D4": 106.8, "ωB97M(2)": 104.6, "CCSD(T)": 104.4}], "agreement": {"margin": 4.0, "all methods": {"on_each_member's_sign": {"agree": 5, "disagree": 0}, "on_each_pair's_order": {"agree": 9, "disagree": 0, "too_close_to_tell": 1}}, "PBE0-D3(BJ) against ωB97M-V": {"on_each_member's_sign": {"agree": 5, "disagree": 0}, "on_each_pair's_order": {"agree": 10, "disagree": 0}, "mean_difference": -0.7, "mean_absolute_difference_as_percent_of_the_mean_size": 1.2, "mean_absolute_difference_in_changes_between_members_as_percent_of_their_mean_size": 4.3}, "r²SCAN-D4 against ωB97M-V": {"on_each_member's_sign": {"agree": 5, "disagree": 0}, "on_each_pair's_order": {"agree": 10, "disagree": 0}, "mean_difference": 3.02, "mean_absolute_difference_as_percent_of_the_mean_size": 3.1, "mean_absolute_difference_in_changes_between_members_as_percent_of_their_mean_size": 8.0}, "ωB97M(2) against ωB97M-V": {"on_each_member's_sign": {"agree": 5, "disagree": 0}, "on_each_pair's_order": {"agree": 10, "disagree": 0}, "mean_difference": -1.7, "mean_absolute_difference_as_percent_of_the_mean_size": 1.8, "mean_absolute_difference_in_changes_between_members_as_percent_of_their_mean_size": 1.0}, "CCSD(T) against ωB97M-V": {"on_each_member's_sign": {"agree": 5, "disagree": 0}, "on_each_pair's_order": {"agree": 9, "disagree": 0, "too_close_to_tell": 1}, "mean_difference": -1.44, "mean_absolute_difference_as_percent_of_the_mean_size": 1.5, "mean_absolute_difference_in_changes_between_members_as_percent_of_their_mean_size": 3.9}}}, {"quantity": "the length of the bond that breaks, in Å", "methods_and_checks": ["Relaxed in PBE0-D3(BJ), in the DFT code. On 33 measured gas-phase bond lengths, PBE0-D3(BJ) is off by a mean of 0.009 Å (0.5%), and passes the marks that were set beforehand."], "members": [{"member": "AlH3(OH2) (Z = H)", "PBE0-D3(BJ)": 2.033}, {"member": "AlMe3(OH2) (Z = Me)", "PBE0-D3(BJ)": 2.061}, {"member": "AlF3(OH2) (Z = F)", "PBE0-D3(BJ)": 1.935}, {"member": "AlCl3(OH2) (Z = Cl)", "PBE0-D3(BJ)": 1.946}, {"member": "AlBr3(OH2) (Z = Br)", "PBE0-D3(BJ)": 1.951}]}]}